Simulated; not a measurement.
{"formula": "Mn2Ru", "space_group": "Cmcm", "property": "relaxed structure and formation energy", "method": {"name": "r²SCAN", "program": "dft", "known_error": "On magnetic metals in our tests, it missed measured formation enthalpies by 0.08 eV per atom and volumes by 2% on average. Its competing phases and elements may have used any of our builds. Put on one zero, their energies agreed within 0.13 meV per atom in nine of ten, but about one magnetic run in fifty ended in another state."}, "notes": ["A learned potential took the relaxation's first steps, and DFT finished it. No distortion of lower symmetry was looked for, except any that an order of spins or orbitals brings, so the crystal may be unstable against one.", "The hull is built from a list of measured and predicted phases of these elements, in the same method. Most of those were relaxed by a learned potential and then loosely by DFT, which in a few left the potential's cell as it was.", "In our tests the cohesive energies of 22 transition metals missed by 0.4 eV per atom on average, and a compound carries its elements' errors in proportion.", "The states at the Fermi level are averaged over about 0.1 eV.", "A label such as Mn1 counts that element's sites, in the structure's order.", "The formation energy is relative to antiferromagnetic δ-Mn (lower in r²SCAN than its usual form) and hcp Ru.", "r²SCAN can give a metal moments that are too large, or that the real one lacks, and can choose the wrong order.", "r²SCAN's large moments on Mn made several metals' volumes over 5% too large in our tests."], "caution": "Some of these results are doubtful; see the notes after them.", "values": {"formation_energy_eV_per_atom": -0.126, "energy_above_hull_meV_per_atom": 15, "cohesive_energy_eV_per_atom": 4.38, "band_gap_eV": 0.0, "states_at_fermi_level_per_eV_per_atom": 0.37, "unenhanced_sommerfeld_coefficient_mJ_per_K2_per_mol_of_atoms": 0.88, "density_g_per_cm3": 8.49, "volume_Å3_per_atom": 13.75, "magnetic_order": "ferrimagnetic", "kind_of_order_is_decided_in_this_method": true, "net_moment_μB_per_formula_unit": 0.09, "dimensions_of_bonding": 3, "is_polar": false, "nearest_neighbours_Å": {"Mn–Ru": 2.55, "Mn–Mn": 2.6}, "neighbours": {"Mn1": "6 Mn (2 at 2.60, 2 at 2.83 and 2 at 2.96 Å) and 6 Ru (2 at 2.62 and 4 at 2.66 Å)", "Mn2": "4 Ru (2 at 2.55 and 2 at 2.81 Å) and 8 Mn (2 at 2.60, 4 at 2.66 and 2 at 2.96 Å)", "Ru": "10 Mn at 2.55 to 2.81 Å and 2 Ru at 3.03 Å"}, "lowest_mixture_of_other_formulas": [{"formula": "Mn3Ru", "space_group": "P4/mmm", "share_of_atoms": 0.667, "formation_energy_eV_per_atom": -0.151, "structure_is_from": "our own calculations"}, {"formula": "MnRu", "space_group": "Pm-3m", "share_of_atoms": 0.333, "formation_energy_eV_per_atom": -0.122, "structure_is_by_analogy": true}], "energy_above_that_mixture_meV_per_atom": 15}, "structure": {"cell": {"a": 3.272, "b": 12.032, "c": 4.19}, "sites": [["Mn", "4c", 0, 0.0791, 0.25], ["Mn", "4c", 0, 0.7466, 0.25], ["Ru", "4c", 0, 0.409, 0.25]], "relaxed_in": "r²SCAN", "before_relaxation": {"source": "a calculated one from the Alexandria database", "space_group": "Cmcm", "cell": {"a": 3.609, "b": 11.345, "c": 3.757}, "sites": [["Mn", "4c", 0, 0.0895, 0.25], ["Mn", "4c", 0, 0.7514, 0.25], ["Ru", "4c", 0, 0.4097, 0.25]]}}, "notes_on_the_results": {"notes": ["The crystal's relaxation moved far from the starting structure.", "Another structure of this formula, one from OQMD in space group P6_3/mmc, lies 206 meV per atom above the crystal.", "Its opposed Mn moments are equal, as in an antiferromagnet, and it counts as ferrimagnetic only because no symmetry relates their sites."]}, "run_times": {"relaxation_and_ground_state": ["The learned potential PET-OMat, first guess at the structure, which DFT may not use (6 atoms): 8 s on 4 vCPUs (AMD EPYC).", "r²SCAN single point, 2 runs (6 atoms, spin-polarised): 25 s (160 k-points) and 33 s (360 k-points, light settings) on 4 vCPUs (Intel Xeon).", "r²SCAN relaxation, 11 runs (spin-polarised): from 7 s (6 atoms, 450 k-points, 2 steps) to 39 s (6 atoms, 450 k-points, 13 steps) on 16 vCPUs, summing to 3.3 min.", "r²SCAN single point, 28 runs (spin-polarised): from 11 s (6 atoms, 144 k-points) to 58 s (6 atoms, 1,080 k-points) on 4 vCPUs (Intel Xeon), summing to 10 min.", "r²SCAN single point, 13 runs (12 atoms, spin-polarised, light settings): from 8 s to 23 s (both of those: 192 k-points) on 16 vCPUs (Intel Xeon), summing to 2.7 min.", "r²SCAN single point with band energies (6 atoms, 1,050 k-points, bands at 428 k-points, spin-polarised): 16 s on 16 vCPUs (Intel Xeon).", "Together these used 2.4 vCPU-hours."]}}